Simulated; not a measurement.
{"formula": "Pt4Cu3Al", "space_group": "I4/mmm", "property": "electric field gradients and quadrupole couplings", "method": {"name": "r²SCAN", "program": "dft", "known_error": "These runs use's own PAW data, which differ from the ground state's."}, "notes": ["The gradients are for atoms at rest. Vzz is the tensor's principal value of largest size. A coupling is the size of eQVzz/h, for the isotope's tabulated quadrupole moment Q (Stone, IAEA, INDC(NDS)-0833, 2021). A site's number counts its element's sites in the structure's order.", "Spin–orbit coupling is left out, which can move the gradients at and beside Pt. In our tests it moved some heavy elements' by next to nothing, and Bi's in Bi₂Se₃ by over half.", "We haven't compared a gradient at Pt with measurement, so the known error doesn't cover it."], "caution": "Some of these results are doubtful; see the notes after them.", "values": {"sites": {"Pt": {"Vzz_1e21_V_per_m2": 11.8, "asymmetry": 0.79, "Vzz_axis": "along c"}, "Cu1": {"Vzz_1e21_V_per_m2": -1.87, "asymmetry": 0.0, "isotope": "63Cu", "quadrupole_coupling_size_MHz": 9.94, "highest_NQR_line_MHz": 4.97}, "Cu2": {"Vzz_1e21_V_per_m2": 0.08, "asymmetry": 0.0, "isotope": "63Cu", "quadrupole_coupling_size_MHz": 0.43, "highest_NQR_line_MHz": 0.215}, "Al": {"Vzz_1e21_V_per_m2": -0.83, "asymmetry": 0.0, "isotope": "27Al", "quadrupole_coupling_size_MHz": 2.95, "highest_NQR_line_MHz": 0.884}}}, "structure": {"cell": {"a": 3.98, "c": 13.728}, "sites": [["Pt", "8g", 0, 0.5, 0.1233], ["Cu", "2a", 0, 0, 0], ["Cu", "4e", 0, 0, 0.249], ["Al", "2b", 0, 0, 0.5]], "relaxed_in": "r²SCAN", "starting_structure": "a calculated one from the Alexandria database"}, "ground_state": {"method": "r²SCAN", "program": "dft", "energy_above_hull_meV_per_atom": 0, "magnetic_order": "none"}, "notes_on_the_results": {"notes": ["By Löwdin's projections in the DFT code, Pt's d orbitals hold 9.15 electrons, and dxy + dx²−y² − (dxz + dyz)/2 − dz² is −0.09, with z along the axis of Vzz. These counts move charge from anions to cations, so they compare only between sites with like neighbours, and to about 0.03 electron. A positive imbalance makes Vzz more positive, but uneven p orbitals, which aren't counted, often outweigh it.", "The gradient at Pt is what is left of large parts that cancel.", "At Cu1, Cu2 and Al, a coarser mesh of k-points may change the gradient by up to a quarter, or by 0.04 × 10²¹ V/m² where it is small."]}, "run_times": {"this_property": ["r²SCAN single point with electric field gradients (8 atoms, 3,888 k-points): 78 s on 4 vCPUs (Intel Xeon).", "r²SCAN single point with electric field gradients on a coarser k-mesh as a check (8 atoms, 1,728 k-points): 51 s on 4 vCPUs (Intel Xeon).", "r²SCAN single point (8 atoms, 800 k-points): 20 s on 4 vCPUs (AMD EPYC).", "Together these used 9.9 vCPU-minutes."]}}